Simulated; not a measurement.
{"formula": "Sr2PdTeO6", "space_group": "C2/m", "property": "infrared spectrum", "method": {"name": "r²SCAN, from the harmonic vibrations at Γ and the Born charges", "program": "dft", "known_error": "In our tests of r²SCAN on 200 measured infrared and Raman lines of 41 crystals, half of the frequencies were within 1.6% and nine in ten within 7%, soft ones worst, but no intensity was compared with a measurement."}, "notes": ["By symmetry, the optical modes are 7Ag + 5Bg, seen in Raman spectra alone; and 6Au + 9Bu, seen in infrared spectra alone.", "Only a few kinds of bond are examined in naming a mode's motion, so it may also stretch others.", "The lines are at their harmonic, transverse frequencies. Stability away from Γ wasn't calculated. Intensities are areas, averaged over directions and for a mole of the formula as it's written. A relative one has the largest as 100, and is null where symmetry forbids the line. Brackets give the direction of the field that is absorbed. Only the main shares of the kinetic energy are given.", "The values leave out spin–orbit coupling.", "The remaining notes are on the crystal's structure and ground state.", "In our tests on compounds of Rh, Ir, Pd, Pt or Au with oxygen or a halogen, the gap in r²SCAN was typically 30 to 50% narrower than HSE06's, which may itself be too wide."], "caution": "Some of these results are doubtful; see the notes after them.", "values": {"infrared_active_lines": 15, "strongest_line_cm-1": 634, "its_intensity_km_per_mol": 1403, "total_intensity_km_per_mol": 6564, "highest_polar_longitudinal_frequency_cm-1": 729, "lines": [{"frequency_cm-1": 117, "symmetry": "Au (∥ b)", "relative_intensity": 12, "raman_active": false, "kinetic_energy": "Sr 63%"}, {"frequency_cm-1": 137, "symmetry": "Ag", "relative_intensity": null, "raman_active": true, "kinetic_energy": "Sr 99%"}, {"frequency_cm-1": 139, "symmetry": "Bg", "relative_intensity": null, "raman_active": true, "kinetic_energy": "Sr 72%, O 28%"}, {"frequency_cm-1": 145, "symmetry": "Bu (⊥ b)", "relative_intensity": 6, "raman_active": false, "kinetic_energy": "Sr 56%, Pd 35%"}, {"frequency_cm-1": 159, "symmetry": "Bu (⊥ b)", "relative_intensity": 5, "raman_active": false, "kinetic_energy": "Pd 50%, Sr 33%"}, {"frequency_cm-1": 168, "symmetry": "Bg", "relative_intensity": null, "raman_active": true, "kinetic_energy": "O 85%, Sr 15%"}, {"frequency_cm-1": 168, "symmetry": "Ag", "relative_intensity": null, "raman_active": true, "kinetic_energy": "Sr 100%"}, {"frequency_cm-1": 200, "symmetry": "Bu (⊥ b)", "relative_intensity": 17, "raman_active": false, "kinetic_energy": "Sr 37%, Te 28%, O 26%"}, {"frequency_cm-1": 222, "symmetry": "Au (∥ b)", "relative_intensity": 10, "raman_active": false, "kinetic_energy": "O 50%, Pd 41%"}, {"frequency_cm-1": 232, "symmetry": "Bg", "relative_intensity": null, "raman_active": true, "kinetic_energy": "O 87%"}, {"frequency_cm-1": 256, "symmetry": "Ag", "relative_intensity": null, "raman_active": true, "kinetic_energy": "O 99%"}, {"frequency_cm-1": 256, "symmetry": "Bu (⊥ b)", "relative_intensity": 6, "raman_active": false, "kinetic_energy": "Pd 50%, Te 38%"}, {"frequency_cm-1": 303, "symmetry": "Au (∥ b)", "relative_intensity": 0, "raman_active": false, "kinetic_energy": "O 69%, Te 15%"}, {"frequency_cm-1": 327, "symmetry": "Bu (⊥ b)", "relative_intensity": 33, "raman_active": false, "kinetic_energy": "O 82%"}, {"frequency_cm-1": 337, "symmetry": "Au (∥ b)", "relative_intensity": 80, "raman_active": false, "kinetic_energy": "O 69%, Te 30%"}, {"frequency_cm-1": 365, "symmetry": "Bu (⊥ b)", "relative_intensity": 51, "raman_active": false, "kinetic_energy": "O 79%, Te 19%"}, {"frequency_cm-1": 398, "symmetry": "Ag", "relative_intensity": null, "raman_active": true, "kinetic_energy": "O 100%"}, {"frequency_cm-1": 417, "symmetry": "Bg", "relative_intensity": null, "raman_active": true, "kinetic_energy": "O 100%"}, {"frequency_cm-1": 436, "symmetry": "Au (∥ b)", "relative_intensity": 1, "raman_active": false, "kinetic_energy": "O 90%"}, {"frequency_cm-1": 461, "symmetry": "Ag", "relative_intensity": null, "raman_active": true, "kinetic_energy": "O 100%"}, {"frequency_cm-1": 484, "symmetry": "Bu (⊥ b)", "relative_intensity": 43, "raman_active": false, "kinetic_energy": "O 77%"}, {"frequency_cm-1": 616, "symmetry": "Au (∥ b)", "relative_intensity": 85, "raman_active": false, "kinetic_energy": "O 93%", "motion": "stretches Pd–O and Te–O"}, {"frequency_cm-1": 634, "symmetry": "Bu (⊥ b)", "relative_intensity": 100, "raman_active": false, "kinetic_energy": "O 87%", "motion": "stretches Te–O"}, {"frequency_cm-1": 635, "symmetry": "Ag", "relative_intensity": null, "raman_active": true, "kinetic_energy": "O 100%", "motion": "stretches Te–O"}, {"frequency_cm-1": 645, "symmetry": "Bg", "relative_intensity": null, "raman_active": true, "kinetic_energy": "O 100%", "motion": "stretches Pd–O and Te–O"}, {"frequency_cm-1": 693, "symmetry": "Bu (⊥ b)", "relative_intensity": 17, "raman_active": false, "kinetic_energy": "O 93%", "motion": "stretches Te–O"}, {"frequency_cm-1": 725, "symmetry": "Ag", "relative_intensity": null, "raman_active": true, "kinetic_energy": "O 100%", "motion": "stretches Te–O and Pd–O"}]}, "structure": {"cell": {"a": 10.762, "b": 5.406, "c": 5.052, "beta": 109.76}, "sites": [["Sr", "4i", 0.2309, 0, 0.7158], ["Pd", "2a", 0, 0, 0], ["Te", "2d", 0, 0.5, 0.5], ["O", "4i", 0.3263, 0, 0.2307], ["O", "8j", 0.0715, 0.2494, 0.3115]], "relaxed_in": "r²SCAN", "starting_structure": "a calculated one from the Alexandria database"}, "ground_state": {"method": "r²SCAN", "program": "dft", "energy_above_hull_meV_per_atom": 14, "magnetic_order": "none"}, "notes_on_the_results": {"notes": ["The second strongest line, at 616 cm⁻¹, is 85% as strong as the strongest, so a small error could make them change places.", "The Born charges, as means over directions and each element's atoms, are 2.60 for Sr, 1.56 for Pd, 5.55 for Te and −2.05 for O. A line's dipole needn't follow from the mean Born charges, since their principal values run from −0.45 to 2.78 for Pd, from 3.78 to 6.63 for Te and from −3.18 to −1.28 for O."]}, "run_times": {"this_property": ["r²SCAN DFPT Γ-point phonons, permittivity and Born charges with their ground state (10 atoms, 120 k-points, further k-points of its own for the field's response): 42 s on 16 vCPUs (AMD EPYC)."]}}